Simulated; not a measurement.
{"series": "on bare Cu(111): first a precursor of Si dissociates at its bond to F; and in this step the two parts join again and leave", "what_changes": "the rest of the precursor", "about": "These values are gathered from the members' own records, and the series may have further members that aren't given here. A pair of members is compared in the methods that have both. The methods disagree on it if two put it in opposite orders, each by more than any stated margin, and it's otherwise too close to tell if one is within that margin. Signs are counted likewise. A percentage is null where the mean size is within the margin. Agreement between methods doesn't show that they're right.", "quantities": [{"quantity": "the barrier from the lowest earlier minimum on the surface to the saddle, in eV", "methods_and_checks": ["Plane-wave PAW DFT on slabs in the DFT code, with no zero-point terms. A learned potential proposed the structures, r²SCAN+rVV10 converged them, and any other method is a single point on those. This sort of step hasn't been checked against measurements. Where 17 of our saddles' energies from the gas were set against experiments, mostly for small molecules on silicon and metals, r²SCAN+rVV10 was off by 0.38 eV on average (70% of their mean size), and too low in 16. On the same structures the error was 0.30 eV (55%) in rev-vdW-DF2, 0.28 eV (51%) in RPBE. RPBE has no dispersion term, so can put a state that dispersion binds, as it does a large adsorbed molecule, far too high. The methods' agreement is therefore also counted without it."], "members": [{"member": "SiF₄", "note": "Its own record lists a doubt. No saddle was sought for its molecule's release from the metal.", "r²SCAN+rVV10": 0.34, "rev-vdW-DF2": 0.26, "RPBE": 0.33}, {"member": "SiMe₃F", "r²SCAN+rVV10": 0.79, "rev-vdW-DF2": 0.64, "RPBE": 0.62}], "agreement": {"margin": 0.03, "all methods but RPBE": {"on_each_member's_sign": {"agree": 2, "disagree": 0}, "on_each_pair's_order": {"agree": 1, "disagree": 0}}, "all methods": {"on_each_member's_sign": {"agree": 2, "disagree": 0}, "on_each_pair's_order": {"agree": 1, "disagree": 0}}, "rev-vdW-DF2 against r²SCAN+rVV10": {"on_each_member's_sign": {"agree": 2, "disagree": 0}, "on_each_pair's_order": {"agree": 1, "disagree": 0}, "mean_difference": -0.115, "mean_absolute_difference_as_percent_of_the_mean_size": 20.4, "mean_absolute_difference_in_changes_between_members_as_percent_of_their_mean_size": 15.6}, "RPBE against r²SCAN+rVV10": {"on_each_member's_sign": {"agree": 2, "disagree": 0}, "on_each_pair's_order": {"agree": 1, "disagree": 0}, "mean_difference": -0.09, "mean_absolute_difference_as_percent_of_the_mean_size": 15.9, "mean_absolute_difference_in_changes_between_members_as_percent_of_their_mean_size": 35.6}}}, {"quantity": "the largest rise on the whole way from the reactants to the products, any desorption included, in eV", "methods_and_checks": ["Plane-wave PAW DFT on slabs in the DFT code, with no zero-point terms. A learned potential proposed the structures, r²SCAN+rVV10 converged them, and any other method is a single point on those. This sort of step hasn't been checked against measurements. Where 17 of our saddles' energies from the gas were set against experiments, mostly for small molecules on silicon and metals, r²SCAN+rVV10 was off by 0.38 eV on average (70% of their mean size), and too low in 16. On the same structures the error was 0.30 eV (55%) in rev-vdW-DF2, 0.28 eV (51%) in RPBE. RPBE has no dispersion term, so can put a state that dispersion binds, as it does a large adsorbed molecule, far too high. The methods' agreement is therefore also counted without it."], "members": [{"member": "SiF₄", "note": "Its own record lists a doubt. No saddle was sought for its molecule's release from the metal.", "r²SCAN+rVV10": 0.34, "rev-vdW-DF2": 0.26, "RPBE": 0.33}, {"member": "SiMe₃F", "r²SCAN+rVV10": 0.79, "rev-vdW-DF2": 0.64, "RPBE": 0.62}], "agreement": {"margin": 0.03, "all methods but RPBE": {"on_each_member's_sign": {"agree": 2, "disagree": 0}, "on_each_pair's_order": {"agree": 1, "disagree": 0}}, "all methods": {"on_each_member's_sign": {"agree": 2, "disagree": 0}, "on_each_pair's_order": {"agree": 1, "disagree": 0}}, "rev-vdW-DF2 against r²SCAN+rVV10": {"on_each_member's_sign": {"agree": 2, "disagree": 0}, "on_each_pair's_order": {"agree": 1, "disagree": 0}, "mean_difference": -0.115, "mean_absolute_difference_as_percent_of_the_mean_size": 20.4, "mean_absolute_difference_in_changes_between_members_as_percent_of_their_mean_size": 15.6}, "RPBE against r²SCAN+rVV10": {"on_each_member's_sign": {"agree": 2, "disagree": 0}, "on_each_pair's_order": {"agree": 1, "disagree": 0}, "mean_difference": -0.09, "mean_absolute_difference_as_percent_of_the_mean_size": 15.9, "mean_absolute_difference_in_changes_between_members_as_percent_of_their_mean_size": 35.6}}}, {"quantity": "the reaction energy, in eV", "methods_and_checks": ["Plane-wave PAW DFT on slabs in the DFT code, with no zero-point terms. A learned potential proposed the structures, r²SCAN+rVV10 converged them, and any other method is a single point on those. This sort of step hasn't been checked against measurements. Where 17 of our saddles' energies from the gas were set against experiments, mostly for small molecules on silicon and metals, r²SCAN+rVV10 was off by 0.38 eV on average (70% of their mean size), and too low in 16. On the same structures the error was 0.30 eV (55%) in rev-vdW-DF2, 0.28 eV (51%) in RPBE. RPBE has no dispersion term, so can put a state that dispersion binds, as it does a large adsorbed molecule, far too high. The methods' agreement is therefore also counted without it."], "members": [{"member": "SiF₄", "note": "Its own record lists a doubt. No saddle was sought for its molecule's release from the metal.", "r²SCAN+rVV10": -0.48, "rev-vdW-DF2": -0.84, "RPBE": -1.56}, {"member": "SiMe₃F", "r²SCAN+rVV10": -0.3, "rev-vdW-DF2": -0.71, "RPBE": -1.91}], "agreement": {"margin": 0.03, "all methods but RPBE": {"on_each_member's_sign": {"agree": 2, "disagree": 0}, "on_each_pair's_order": {"agree": 1, "disagree": 0}}, "all methods": {"on_each_member's_sign": {"agree": 2, "disagree": 0}, "on_each_pair's_order": {"agree": 0, "disagree": 1}}, "rev-vdW-DF2 against r²SCAN+rVV10": {"on_each_member's_sign": {"agree": 2, "disagree": 0}, "on_each_pair's_order": {"agree": 1, "disagree": 0}, "mean_difference": -0.385, "mean_absolute_difference_as_percent_of_the_mean_size": 98.7, "mean_absolute_difference_in_changes_between_members_as_percent_of_their_mean_size": 27.8}, "RPBE against r²SCAN+rVV10": {"on_each_member's_sign": {"agree": 2, "disagree": 0}, "on_each_pair's_order": {"agree": 0, "disagree": 1}, "mean_difference": -1.34, "mean_absolute_difference_as_percent_of_the_mean_size": 344.9, "mean_absolute_difference_in_changes_between_members_as_percent_of_their_mean_size": 294.4}}}]}